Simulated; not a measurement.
{"material": "amorphous SiO₂/largely crystalline HfO₂ with an oxide layer of 75% Po and 25% Dy", "family": "dipole layers between amorphous silica and largely crystalline hafnia", "design": {"dopant": "Dy", "codopant": "Po", "share": 75}, "added_cations_1e14_per_cm2": {"Dy": 1.81, "Po": 5.44}, "method": "Learned potentials made this structure. NEP89 quenched the two films, and PET-MAD relaxed them, and then, with every mass set to 25 u, melted the middle of the stack at 5000 K, held it at 3200 K for 4.5 ps, cooled it to 1400 K in 9 ps and then to 100 K, and relaxed it. r²SCAN in our DFT code at 500 eV (PAW, Γ point, dipole correction) then relaxed it for up to 12 steps, towards 0.12 eV/Å. Atoms tagged 0 stayed where the potentials put them, and those tagged 2 moved as one body. The undoped stacks' and crystalline oxides' values were calculated beforehand in our DFT code, with the same PAW files. A threshold shift is the vacuum step of a blank, which is the same stack with a layer of HfO₂, less this stack's. The learned potential is poor for open 4f shells, so it melted Y in place of Dy, and only the DFT relaxation tells the two apart. There Dy is trivalent, with its 4f electrons held in the core, so their levels are left out of the gap.", "check_against_measurements": "This method missed its check: for six elements, differences between mean shifts were 0.32 V off, where 0.25 was allowed and predicting no change gives 0.44. That supports a large change's direction, and not its size. The other quantities are unchecked. Measured with Dy alone, in other stacks: about −0.25 V from a 1 nm cap, of which an unknown share reached the interface (Van Elshocht et al., Journal of Vacuum Science and Technology B 27, 209, 2009). No measured shift was compared for Po.", "limits": "There is no silicon channel, gate metal or fixed charge, and the layer was put at the interface by hand. The potentials have no explicit long-range electrostatics. PET-MAD's energies favour large dipoles more than r²SCAN's do, so it probably exaggerates differences between layers. The slab's free faces can set its gap. The melt's height is fixed by an assumed volume for each oxide, which the added thickness mostly repeats.", "note": "This is one small glass. Its step scatters from glass to glass by 0.6 to 1.2 V, depending on the layer, so only the mean of many is a prediction. A state's shares are as our DFT code divides it among the atoms, and another division would give other shares.", "caution": "Some of these results are doubtful; see the notes after them.", "zero_of_the_shifts": "The blank only adds HfO₂ to HfO₂, which should shift nothing, yet its vacuum step lies 0.26 ± 0.05 V from that of the stack with no layer, for an unknown cause. So the zero of these shifts is unsure by about that much, and those from the blank were mostly more negative than the measured ones.", "threshold_shift_of_all_cells_V": {"mean": -0.756, "standard_error": 0.068, "cells": 127, "mean_from_the_stack_with_no_layer": -0.495}, "r2SCAN": {"vacuum_step_hafnia_less_silica_eV": -0.837, "slab_gap_eV": 2.998, "highest_filled_state_shares": {"O": 0.95, "Si": 0.0, "Hf": 0.05, "Po": 0.0, "Dy": 0.0}, "lowest_empty_state_shares": {"O": 0.49, "Si": 0.01, "Hf": 0.04, "Po": 0.45, "Dy": 0.0}, "threshold_shift_V": -0.663, "largest_force_left_eV_per_angstrom": 0.117, "dopants": {"Dy": {"effective_coordination_number": 5.52, "oxygen_bond_angstrom": 2.249, "share_of_its_oxygens_on_Si": 0.42, "share_of_its_oxygens_on_Hf": 0.58}, "Po": {"effective_coordination_number": 3.91, "oxygen_bond_angstrom": 2.102, "share_of_its_oxygens_on_Si": 0.55, "share_of_its_oxygens_on_Hf": 0.36}}, "Si_O_Si_bridges": 40, "oxygens_on_one_Si": 16, "O_O_bonds": 0}, "structure_from_the_learned_potentials": {"cell_angstrom": [10.5, 10.5, 30.0], "elements": "O Si O O O O Si O O O Si O O O Si O O Si O Si O Si O O O Si O Si Si O Si Si O O O O Si O O O O O Si O O O O O Si Si Si Si O O O O O O O O Si O O Si Si Si O O Si O Si O O Hf O Hf Hf Hf Hf O Hf O Hf Hf O O Hf O Hf O Hf O Hf O O Hf O O O Hf O Hf O O O O O O O O O O Hf O O O O O O O O O O O Hf Hf Hf O Hf O O Hf O O O O Hf O Hf O Hf O O O O Po O O O Po O Po O Po O Po Dy O O O Dy O O O Po O O", "tags": "01010000100110100100010101110100001000111101111011010101101111101001001111221122122112121211222211111221222112212122211112221221111212111222212111111111111111111111111", "positions_angstrom": [[2.121, 7.28, 5.47], [6.676, 8.392, 10.149], [10.264, 1.556, 8.204], [9.705, 8.631, 14.304], [2.691, 8.242, 7.959], [8.355, 8.876, 7.024], [4.831, 10.38, 6.353], [0.05, 10.174, 6.244], [7.99, 1.634, 10.012], [6.27, 8.581, 8.592], [0.687, 0.964, 6.981], [4.469, 0.0, 12.799], [1.31, 2.254, 10.177], [10.127, 7.461, 5.841], [0.838, 6.819, 11.639], [0.096, 8.623, 8.256], [5.405, 4.219, 6.619], [6.205, 5.331, 10.166], [1.073, 3.748, 7.809], [0.381, 2.865, 8.964], [3.674, 9.359, 5.775], [7.746, 2.294, 13.089], [3.021, 3.514, 5.946], [4.732, 8.104, 17.142], [0.8, 4.905, 5.486], [8.331, 3.197, 10.362], [8.396, 3.302, 11.984], [3.944, 6.866, 16.518], [0.868, 6.426, 6.053], [7.269, 4.205, 9.74], [1.425, 3.586, 6.234], [3.498, 0.993, 8.576], [4.831, 1.484, 5.879], [4.603, 10.494, 7.946], [8.577, 2.21, 14.468], [6.742, 6.724, 6.862], [9.913, 8.779, 6.794], [4.023, 2.496, 8.178], [3.722, 0.685, 10.122], [0.534, 2.225, 12.758], [8.806, 6.178, 14.114], [9.715, 3.672, 9.696], [6.857, 8.356, 7.106], [5.392, 4.673, 11.429], [1.026, 5.24, 11.729], [10.045, 0.368, 11.094], [7.417, 8.166, 12.941], [1.055, 6.288, 7.672], [4.928, 3.608, 12.598], [8.877, 7.587, 13.278], [1.317, 7.613, 8.562], [8.569, 5.972, 15.733], [0.813, 2.128, 5.831], [7.935, 9.426, 10.418], [2.126, 0.716, 7.723], [2.041, 0.395, 11.937], [3.981, 4.345, 13.631], [6.137, 9.443, 6.11], [6.194, 2.794, 13.247], [1.33, 7.368, 10.167], [3.603, 0.818, 11.709], [7.838, 9.988, 20.823], [2.199, 4.287, 18.327], [5.452, 5.758, 7.233], [8.408, 0.366, 10.955], [3.242, 7.932, 6.441], [4.287, 6.706, 6.626], [5.462, 8.879, 11.084], [4.372, 2.923, 6.635], [5.309, 5.519, 8.839], [0.802, 1.335, 11.446], [9.794, 7.334, 11.956], [4.377, 9.985, 20.859], [6.097, 3.657, 17.124], [2.548, 3.522, 22.509], [4.298, 4.936, 22.995], [2.513, 3.379, 20.306], [9.597, 8.543, 20.396], [4.298, 10.184, 23.009], [6.052, 6.048, 22.715], [5.836, 3.468, 20.385], [9.547, 3.518, 22.513], [0.798, 4.934, 22.995], [2.711, 8.493, 20.472], [1.681, 5.102, 14.973], [2.548, 0.796, 22.713], [9.574, 3.377, 20.366], [4.297, 8.81, 24.48], [7.844, 6.065, 19.372], [7.794, 3.561, 24.468], [6.06, 8.609, 20.377], [6.327, 4.761, 18.756], [9.549, 2.268, 24.097], [2.547, 8.77, 22.525], [4.295, 3.564, 24.466], [0.799, 10.182, 23.009], [0.801, 4.665, 20.748], [7.779, 7.419, 20.878], [9.57, 10.014, 18.947], [7.924, 0.736, 19.144], [5.853, 9.511, 14.906], [7.8, 4.934, 22.999], [0.798, 6.368, 24.526], [2.409, 6.655, 17.086], [4.299, 1.125, 24.526], [6.045, 3.524, 22.511], [6.046, 8.772, 22.526], [9.38, 7.256, 18.87], [7.747, 2.232, 20.374], [0.799, 1.124, 24.527], [0.801, 3.563, 24.466], [4.053, 0.321, 17.083], [2.548, 7.515, 24.104], [0.756, 2.136, 20.684], [7.804, 6.368, 24.529], [9.548, 0.791, 22.718], [6.05, 0.796, 22.715], [1.015, 7.476, 20.197], [9.761, 1.992, 18.624], [1.785, 10.041, 15.043], [0.734, 9.934, 20.934], [9.55, 6.046, 22.711], [9.546, 8.768, 22.524], [4.298, 6.369, 24.524], [4.186, 0.744, 19.152], [7.797, 10.182, 23.011], [6.049, 2.272, 24.096], [2.022, 2.49, 15.524], [0.852, 0.657, 19.321], [7.782, 4.69, 20.921], [9.934, 0.639, 16.226], [2.549, 2.273, 24.095], [4.381, 7.503, 20.259], [2.547, 6.048, 22.71], [4.466, 2.912, 16.174], [5.502, 2.392, 18.611], [2.842, 4.167, 16.456], [7.799, 1.123, 24.53], [9.55, 7.514, 24.104], [0.798, 8.81, 24.48], [6.05, 7.517, 24.106], [4.213, 4.627, 20.821], [7.794, 8.808, 24.482], [7.361, 7.028, 16.077], [7.545, 2.058, 17.206], [3.556, 1.038, 15.351], [6.119, 10.209, 18.875], [4.221, 2.134, 20.678], [7.82, 0.766, 12.446], [1.466, 7.188, 14.955], [1.745, 7.453, 12.878], [9.335, 2.67, 16.488], [2.498, 9.85, 19.026], [10.482, 0.123, 14.327], [6.711, 7.652, 18.648], [6.615, 8.775, 16.839], [1.892, 3.915, 13.092], [2.468, 1.847, 18.855], [9.331, 4.644, 18.829], [6.913, 6.779, 10.455], [0.64, 5.973, 18.608], [3.575, 7.281, 14.954], [10.013, 6.107, 16.43], [4.594, 5.364, 16.62], [5.343, 8.566, 13.158], [7.831, 4.518, 16.12], [3.837, 2.433, 12.038]]}, "structure_after_r2SCAN": {"cell_angstrom": [10.5, 10.5, 30.0], "elements": "O Si O O O O Si O O O Si O O O Si O O Si O Si O Si O O O Si O Si Si O Si Si O O O O Si O O O O O Si O O O O O Si Si Si Si O O O O O O O O Si O O Si Si Si O O Si O Si O O Hf O Hf Hf Hf Hf O Hf O Hf Hf O O Hf O Hf O Hf O Hf O O Hf O O O Hf O Hf O O O O O O O O O O Hf O O O O O O O O O O O Hf Hf Hf O Hf O O Hf O O O O Hf O Hf O Hf O O O O Po O O O Po O Po O Po O Po Dy O O O Dy O O O Po O O", "tags": "01010000100110100100010101110100001000111101111011010101101111101001001111221122122112121211222211111221222112212122211112221221111212111222212111111111111111111111111", "positions_angstrom": [[2.121, 7.28, 5.47], [6.604, 8.521, 10.171], [10.264, 1.556, 8.204], [9.637, 9.003, 14.179], [2.691, 8.242, 7.959], [8.355, 8.876, 7.024], [4.831, 10.38, 6.353], [0.05, 10.174, 6.244], [7.914, 1.788, 9.989], [6.27, 8.581, 8.592], [0.687, 0.964, 6.981], [4.397, 0.166, 12.818], [1.306, 2.311, 10.193], [10.127, 7.461, 5.841], [0.705, 7.001, 11.626], [0.096, 8.623, 8.256], [5.405, 4.219, 6.619], [6.211, 5.453, 10.159], [1.073, 3.748, 7.809], [0.381, 2.865, 8.964], [3.674, 9.359, 5.775], [7.617, 2.488, 13.06], [3.021, 3.514, 5.946], [4.54, 8.66, 16.997], [0.8, 4.905, 5.486], [8.315, 3.338, 10.334], [8.3, 3.468, 11.952], [3.735, 7.408, 16.444], [0.868, 6.426, 6.053], [7.353, 4.424, 9.699], [1.425, 3.586, 6.234], [3.498, 0.993, 8.576], [4.831, 1.484, 5.879], [4.603, 10.494, 7.946], [8.48, 2.474, 14.422], [6.742, 6.724, 6.862], [9.913, 8.779, 6.794], [4.023, 2.496, 8.178], [3.69, 0.72, 10.126], [0.499, 2.338, 12.782], [8.703, 6.549, 14.091], [9.739, 3.7, 9.698], [6.857, 8.356, 7.106], [5.381, 4.744, 11.366], [0.773, 5.42, 11.82], [9.95, 0.532, 11.139], [7.331, 8.455, 12.854], [1.055, 6.288, 7.672], [4.816, 3.744, 12.521], [8.799, 7.93, 13.213], [1.317, 7.613, 8.562], [8.437, 6.417, 15.711], [0.813, 2.128, 5.831], [7.843, 9.597, 10.401], [2.126, 0.716, 7.723], [1.982, 0.486, 11.937], [3.852, 4.543, 13.493], [6.137, 9.443, 6.11], [6.068, 2.967, 13.249], [1.315, 7.402, 10.16], [3.535, 0.932, 11.696], [7.529, 10.621, 20.743], [1.959, 4.895, 18.298], [5.452, 5.758, 7.233], [8.313, 0.528, 10.951], [3.242, 7.932, 6.441], [4.287, 6.706, 6.626], [5.369, 9.021, 11.067], [4.372, 2.923, 6.635], [5.309, 5.519, 8.839], [0.761, 1.432, 11.46], [9.692, 7.608, 11.886], [4.092, 10.618, 20.753], [5.918, 4.142, 17.055], [2.267, 4.186, 22.418], [4.018, 5.6, 22.904], [2.258, 3.992, 20.238], [9.311, 9.172, 20.306], [4.017, 10.848, 22.917], [5.772, 6.712, 22.624], [5.586, 4.085, 20.315], [9.266, 4.182, 22.422], [0.517, 5.598, 22.904], [2.412, 9.14, 20.398], [1.567, 5.563, 14.908], [2.267, 1.46, 22.621], [9.323, 4.016, 20.305], [4.016, 9.474, 24.389], [7.589, 6.67, 19.281], [7.514, 4.225, 24.377], [5.763, 9.196, 20.31], [6.117, 5.292, 18.639], [9.268, 2.932, 24.006], [2.267, 9.434, 22.434], [4.014, 4.228, 24.375], [0.518, 10.846, 22.917], [0.526, 5.312, 20.648], [7.525, 8.047, 20.785], [9.248, 10.654, 18.863], [7.582, 1.361, 19.098], [5.897, 9.831, 14.825], [7.519, 5.598, 22.907], [0.517, 7.032, 24.435], [2.205, 7.2, 17.008], [4.018, 1.789, 24.434], [5.765, 4.188, 22.42], [5.765, 9.436, 22.434], [9.1, 7.89, 18.753], [7.511, 2.866, 20.319], [0.518, 1.788, 24.436], [0.52, 4.227, 24.375], [3.825, 0.846, 16.976], [2.268, 8.179, 24.013], [0.5, 2.763, 20.571], [7.523, 7.032, 24.438], [9.267, 1.455, 22.626], [5.77, 1.46, 22.624], [0.725, 8.122, 20.098], [9.497, 2.631, 18.538], [1.634, 10.618, 14.958], [0.458, 10.573, 20.827], [9.269, 6.71, 22.62], [9.266, 9.432, 22.433], [4.018, 7.033, 24.433], [3.918, 1.33, 19.046], [7.516, 10.846, 22.919], [5.768, 2.936, 24.005], [1.809, 3.04, 15.429], [0.583, 1.271, 19.213], [7.506, 5.325, 20.83], [9.906, 1.185, 16.277], [2.268, 2.937, 24.003], [4.068, 8.135, 20.178], [2.266, 6.712, 22.619], [4.24, 3.43, 16.174], [5.398, 2.872, 18.561], [2.646, 4.701, 16.472], [7.518, 1.787, 24.439], [9.269, 8.178, 24.013], [0.518, 9.474, 24.389], [5.769, 8.181, 24.015], [3.962, 5.247, 20.711], [7.513, 9.472, 24.391], [7.293, 7.506, 16.114], [7.346, 2.523, 17.06], [3.307, 1.566, 15.276], [5.856, 10.733, 18.762], [3.956, 2.759, 20.542], [7.709, 0.955, 12.431], [1.302, 7.61, 14.855], [1.629, 7.682, 12.808], [9.157, 3.157, 16.487], [2.211, 10.462, 18.91], [10.251, 0.607, 14.359], [6.37, 8.156, 18.59], [6.453, 9.256, 16.809], [1.734, 4.171, 13.179], [2.216, 2.456, 18.724], [9.079, 5.25, 18.741], [6.834, 6.912, 10.516], [0.388, 6.581, 18.556], [3.39, 7.79, 14.868], [9.9, 6.54, 16.38], [4.378, 5.902, 16.534], [5.289, 8.801, 13.159], [7.663, 4.97, 16.049], [3.763, 2.546, 11.987]]}, "notes_on_the_results": {"known_limit": "Where our DFT code holds a lanthanide's 4f shell in the core, it uses pslibrary's PAW files with an added f projector. That projector was set by agreement with VASP, so a repeat in VASP isn't wholly independent. "}, "run_times": ["melt and quench of 2 cells with the learned potential PET-MAD, 64 runs (167 atoms): 2,096 to 4,806 s each on 4 vCPUs (AMD EPYC, Intel Xeon).", "r²SCAN relaxation in our DFT code, 128 runs (167 atoms): 538 to 2,374 s each on 16 vCPUs (AMD EPYC, Intel Xeon).", "HSE06 single point in our DFT code, 4 runs (167 atoms): 766 to 1,958 s each on 16 vCPUs (AMD EPYC, Intel Xeon)."]}